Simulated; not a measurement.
{"formula": "Cr2FeIrN", "space_group": "Pmm2", "property": "magnetocrystalline anisotropy and orbital moments", "method": {"name": "r²SCAN with spin–orbit coupling, in the projected form, by second variation, summed by tetrahedra", "program": "dft", "known_error": "On 20 ferromagnetic metals in our tests, given their measured structures and orders, it had the measured easy direction for 16 and the anisotropy constant within a factor of two for 10, but another order can reverse its sign. r²SCAN has no unique form for spins that can tilt. On 60 random magnets with small cells, in the DFT code but with smearing, older PAW data and coarser k-meshes, the spin–orbit part in its multicollinear form, which we trust less, differed from the projected form's by a median of 21%, and had the other sign for 6. In the projected form, second variation came within 10% of self-consistent runs for 56 of the 58 of those that had both."}, "notes": ["With so heavy an element, second variation can be a third off a self-consistent result.", "The remaining notes are on the crystal's structure and ground state.", "A non-collinear magnetic order, of which none was calculated, may be lower.", "r²SCAN can give a metal moments that are too large, or that the real one lacks, and can choose the wrong order.", "r²SCAN puts the magnetic metals Cr, Fe and Co too low in energy beside many of their compounds, so this crystal's energy above the hull may be too high."], "caution": "The crystal's structure or ground state is in some doubt; see the notes after the results.", "structure": {"cell": {"a": 3.864, "b": 3.884, "c": 3.908}, "sites": [["Cr", "1a", 0, 0, 0], ["Cr", "1c", 0.5, 0, 0.4634], ["Fe", "1b", 0, 0.5, 0.5303], ["Ir", "1d", 0.5, 0.5, 0.9869], ["N", "1a", 0, 0, 0.5047]], "relaxed_in": "r²SCAN", "starting_structure": "a calculated one from the Alexandria database"}, "values": {"anisotropy_constant_MJ_per_m3": 2.94, "anisotropy_energy_meV_per_magnetic_atom": 0.36, "easy_axis": "c", "hard_axis": "b", "direction_is_clear_of_the_k_point_error": true, "orbital_moments_μB": {"spins along c": {"Cr1": 0.054, "Cr2": 0.003, "Fe": 0.044, "Ir": 0.048, "N": 0.001}, "spins along a": {"Cr1": 0.004, "Cr2": 0.062, "Fe": 0.048, "Ir": 0.027, "N": 0.002}}}, "ground_state": {"method": "r²SCAN", "program": "dft", "energy_above_hull_meV_per_atom": 182, "magnetic_order": "antiferromagnetic", "kind_of_order_is_decided_in_this_method": false}, "notes_on_the_results": {"notes": ["In the calculated order, spins are opposed in all of the Cr1–Cr2 pairs at 2.65 Å and in all of the Cr1–Fe pairs at 2.67 Å. An element's sites are numbered as they come in the structure. The real crystal's pattern can be another.", "Spin–orbit coupling is added to the collinear state by second variation. In r²SCAN the spin moments within atomic spheres are Cr1 ±2.14, Cr2 ±2.01, Fe ±2.79, Ir ±0.09, N ±0.04 μB. The magnetic atoms are taken to be those of Cr1, Cr2 and Fe.", "The easiest direction is c. Spins along a cost 0.359 meV per magnetic atom more, and along b, the hardest, 1.659. The barrier between the first two is K = 2.94 MJ/m³, to within about 0.13 from the k-points and how they are summed.", "In meV per magnetic atom, the energy along a less that along c is made of +0.352 from spin–orbit coupling in second variation with smearing, −0.007 from removing the smearing and +0.014 from the dipolar fields between the atoms (without a sample's shape). Half the change in each element's spin–orbit energy is Cr −0.059, Fe +0.005, Ir +0.405, N +0.000. That splits what two elements cause together equally between them, and would add up to the first part if second order were exact.", "Orbital moments are means over a site's atoms, projected on orthogonalised (Löwdin) atomic orbitals, in second variation, and positive where parallel to the atom's spin.", "The dipolar part is summed over the spin density of the run without spin–orbit coupling. It leaves out each atom's field on itself, taking an atom to be all the points that lie nearest to it. With touching spheres as the atoms, it would be +0.012 meV per magnetic atom, in place of +0.014.", "In its projected form, r²SCAN sees the spin density only along the direction that is being tested, so a tilt of the spins away from that direction has no exchange field.", "The finest k-mesh has 13,230 points. The directions' energies are summed on it by tetrahedra, which have no smearing but converge more slowly with the k-mesh. The density, the spin and orbital moments and the elements' shares have a Gaussian smearing of 0.1 eV. The PAW data and the cutoff, of 627 eV, are the defaults of the DFT code.", "The anisotropy is for 0 K, and includes the dipolar energy. We haven't tested the orbital moments against measurements. The anisotropy belongs to the distorted crystal, and can be quite different in space group P4/mmm, with which the relaxation began.", "The remaining notes are on the crystal's structure and ground state.", "The crystal's relaxation began in space group P4/mmm with 5 atoms in the primitive cell, and didn't keep that symmetry.", "The magnetic order is undecided, since the runs disagree on how the lowest states rank."]}, "run_times": {"this_property": ["r²SCAN single point (10 atoms, 490 k-points, spin-polarised): 45 s on 8 vCPUs (Intel Xeon).", "NumPy and SciPy, dipolar sum over the spin density: 3 s on 8 vCPUs (Intel Xeon).", "r²SCAN single point with force-theorem magnetic anisotropy, continued from the converged state, 2 runs (10 atoms, 490 k-points, spin-polarised): 6.0 min (3,920-point k-mesh for the non-self-consistent bands) and 21 min (13,230-point k-mesh for the non-self-consistent bands) on 8 vCPUs (Intel Xeon).", "Together these used 3.8 vCPU-hours."]}}